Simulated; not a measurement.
{"series": "Permittivity and gap: perovskite BaTiO₃ with 1 In for Ti and 1 M for Ti in 8 formula units, in the lowest arrangement found, stress-free", "what_changes": "M", "about": "These values are gathered from the members' own records, and the series may have further members that aren't given here. A pair of members is compared in the methods that have both. The methods disagree on it if two put it in opposite orders, each by more than any stated margin, and it's otherwise too close to tell if one is within that margin. Signs are counted likewise. A percentage is null where the mean size is within the margin. Agreement between methods doesn't show that they're right.", "quantities": [{"quantity": "1000 over the mean static permittivity", "methods_and_checks": ["DFT in VASP at 0 K, in small ordered cells, from structures that the learned potential PET-MAD proposed. Each functional has its own relaxations. A ferroelectric cell's permittivity is that of one frozen domain. So a dopant or strain that makes it more polar can lower it here, and yet raise it at room temperature, by bringing the Curie point nearer. No such permittivity has a check against measurements. Of the checks against measurements that bear on such cells, r²SCAN+rVV10 passed 2 and missed 3, as the members' records say. It missed the check of changes with doping and alloying. A doped cell is one arrangement in one shape of cell, either of which can decide the sign of a change."], "members": [{"member": "Nb", "note": "As the cell repeats, its added Nb and In atoms form endless rows of sites under 4 Å apart. By formal charges, its ions' shifts give a polarisation in µC/cm² of 20.4 in r²SCAN+rVV10, 20.6 in PBEsol and 17 in the LDA. Its own record lists a doubt.", "r²SCAN+rVV10": 19.5, "PBEsol": 17.4, "LDA": 14.0}, {"member": "Ta", "note": "As the cell repeats, its added Ta and In atoms form endless rows of sites under 4 Å apart. By formal charges, its ions' shifts give a polarisation in µC/cm² of 19.6 in r²SCAN+rVV10, 19.9 in PBEsol and 16.9 in the LDA. Its own record lists a doubt.", "r²SCAN+rVV10": 20.2, "PBEsol": 18.7, "LDA": 16.3}], "agreement": {"margin": 0.4, "all methods": {"on_each_member's_sign": {"agree": 2, "disagree": 0}, "on_each_pair's_order": {"agree": 1, "disagree": 0}}, "PBEsol against r²SCAN+rVV10": {"on_each_member's_sign": {"agree": 2, "disagree": 0}, "on_each_pair's_order": {"agree": 1, "disagree": 0}, "mean_difference": -1.8, "mean_absolute_difference_as_percent_of_the_mean_size": 9.1, "mean_absolute_difference_in_changes_between_members_as_percent_of_their_mean_size": 85.7}, "LDA against r²SCAN+rVV10": {"on_each_member's_sign": {"agree": 2, "disagree": 0}, "on_each_pair's_order": {"agree": 1, "disagree": 0}, "mean_difference": -4.7, "mean_absolute_difference_as_percent_of_the_mean_size": 23.7, "mean_absolute_difference_in_changes_between_members_as_percent_of_their_mean_size": 228.6}}}, {"quantity": "the permittivity between fields of ±1 MV/cm along the most polarisable axis", "methods_and_checks": ["DFT in VASP at 0 K, in small ordered cells, from structures that the learned potential PET-MAD proposed. Each functional has its own relaxations. Of the checks against measurements that bear on such cells, r²SCAN+rVV10 passed none and missed 1, as the members' records say. A doped cell is one arrangement in one shape of cell, either of which can decide the sign of a change."], "members": [{"member": "Nb", "note": "As the cell repeats, its added Nb and In atoms form endless rows of sites under 4 Å apart. The field switches it in PBEsol and the LDA. Its own record lists a doubt.", "r²SCAN+rVV10": 86.5, "PBEsol": 147.0, "LDA": 192.0}, {"member": "Ta", "note": "As the cell repeats, its added Ta and In atoms form endless rows of sites under 4 Å apart. The field switches it in every functional. Its own record lists a doubt.", "r²SCAN+rVV10": 120.0, "PBEsol": 125.0, "LDA": 176.0}], "agreement": {"margin": 3.6, "all methods": {"on_each_member's_sign": {"agree": 2, "disagree": 0}, "on_each_pair's_order": {"agree": 0, "disagree": 1}}, "PBEsol against r²SCAN+rVV10": {"on_each_member's_sign": {"agree": 2, "disagree": 0}, "on_each_pair's_order": {"agree": 0, "disagree": 1}, "mean_difference": 32.8, "mean_absolute_difference_as_percent_of_the_mean_size": 31.7, "mean_absolute_difference_in_changes_between_members_as_percent_of_their_mean_size": 165.7}, "LDA against r²SCAN+rVV10": {"on_each_member's_sign": {"agree": 2, "disagree": 0}, "on_each_pair's_order": {"agree": 0, "disagree": 1}, "mean_difference": 80.8, "mean_absolute_difference_as_percent_of_the_mean_size": 78.2, "mean_absolute_difference_in_changes_between_members_as_percent_of_their_mean_size": 147.8}}}, {"quantity": "the gap, in eV", "methods_and_checks": ["DFT in VASP at 0 K, in small ordered cells, from structures that the learned potential PET-MAD proposed. Each functional has its own relaxations, but for the hybrids and any G₀W₀, which are on the r²SCAN+rVV10 structures. Of the checks against measurements that bear on such cells, HSE06 passed 1 and missed none, as the members' records say. A doped cell is one arrangement in one shape of cell, either of which can decide the sign of a change."], "members": [{"member": "Nb", "note": "As the cell repeats, its added Nb and In atoms form endless rows of sites under 4 Å apart. Its own record lists a doubt.", "r²SCAN+rVV10": 2.46, "PBEsol": 2.07, "LDA": 1.92, "HSE06": 3.56, "dielectric-dependent hybrid": 3.69}, {"member": "Ta", "note": "As the cell repeats, its added Ta and In atoms form endless rows of sites under 4 Å apart. Its own record lists a doubt.", "r²SCAN+rVV10": 2.51, "PBEsol": 2.12, "LDA": 2.0, "HSE06": 3.64, "dielectric-dependent hybrid": 3.76}], "agreement": {"margin": 0.02, "all methods": {"on_each_member's_sign": {"agree": 2, "disagree": 0}, "on_each_pair's_order": {"agree": 1, "disagree": 0}}, "PBEsol against r²SCAN+rVV10": {"on_each_member's_sign": {"agree": 2, "disagree": 0}, "on_each_pair's_order": {"agree": 1, "disagree": 0}, "mean_difference": -0.39, "mean_absolute_difference_as_percent_of_the_mean_size": 15.7, "mean_absolute_difference_in_changes_between_members_as_percent_of_their_mean_size": 0.0}, "LDA against r²SCAN+rVV10": {"on_each_member's_sign": {"agree": 2, "disagree": 0}, "on_each_pair's_order": {"agree": 1, "disagree": 0}, "mean_difference": -0.525, "mean_absolute_difference_as_percent_of_the_mean_size": 21.1, "mean_absolute_difference_in_changes_between_members_as_percent_of_their_mean_size": 60.0}, "HSE06 against r²SCAN+rVV10": {"on_each_member's_sign": {"agree": 2, "disagree": 0}, "on_each_pair's_order": {"agree": 1, "disagree": 0}, "mean_difference": 1.12, "mean_absolute_difference_as_percent_of_the_mean_size": 44.9, "mean_absolute_difference_in_changes_between_members_as_percent_of_their_mean_size": 60.0}, "dielectric-dependent hybrid against r²SCAN+rVV10": {"on_each_member's_sign": {"agree": 2, "disagree": 0}, "on_each_pair's_order": {"agree": 1, "disagree": 0}, "mean_difference": 1.24, "mean_absolute_difference_as_percent_of_the_mean_size": 49.9, "mean_absolute_difference_in_changes_between_members_as_percent_of_their_mean_size": 40.0}}}]}